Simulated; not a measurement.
{"formula": "Ti7Ga3", "space_group": "C2/m", "property": "electric field gradients and quadrupole couplings", "method": {"name": "r²SCAN", "program": "dft", "known_error": "In our tests on 74 crystals, none a known magnet or with a U, 83 quadrupole couplings lay typically 10% from the measured ones, but small ones can be far off, and in four salts with nearly degenerate d orbitals Fe's Mössbauer splittings were mostly 1.6 to 3 times too large."}, "notes": ["The gradients are for atoms at rest. Vzz is the tensor's principal value of largest size. A coupling is the size of eQVzz/h, for the isotope's tabulated quadrupole moment Q (Stone, IAEA, INDC(NDS)-0833, 2021). A site's number counts its element's sites in the structure's order.", "The gradients are those of the magnetic state, whose order, uneven filling of the orbitals or slight distortion can give a site a gradient or an asymmetry that the structure's symmetry forbids. Where it makes a site's atoms differ, the largest is given. An NQR line leaves out the hyperfine field of that order, which would split it.", "The remaining notes are on the crystal's structure and ground state.", "r²SCAN can give a metal moments that are too large, or that the real one lacks, and can choose the wrong order."], "caution": "Some of these results are doubtful; see the notes after them.", "values": {"sites": {"Ti1": {"Vzz_1e21_V_per_m2": 1.69, "asymmetry": 0.96, "isotope": "49Ti", "quadrupole_coupling_size_MHz": 10.1, "highest_NQR_line_MHz": 1.95}, "Ti2": {"Vzz_1e21_V_per_m2": 2.16, "asymmetry": 0.64, "isotope": "49Ti", "quadrupole_coupling_size_MHz": 12.9, "highest_NQR_line_MHz": 2.65}, "Ti3": {"Vzz_1e21_V_per_m2": -3.23, "asymmetry": 0.2, "isotope": "49Ti", "quadrupole_coupling_size_MHz": 19.3, "highest_NQR_line_MHz": 4.12}, "Ti4": {"Vzz_1e21_V_per_m2": 2.54, "asymmetry": 0.95, "isotope": "49Ti", "quadrupole_coupling_size_MHz": 15.2, "highest_NQR_line_MHz": 2.94}, "Ga1": {"Vzz_1e21_V_per_m2": 2.72, "asymmetry": 0.21, "Vzz_axis": "at 84° to its shortest bond (to Ti)", "isotope": "69Ga", "quadrupole_coupling_size_MHz": 11.2, "highest_NQR_line_MHz": 5.66}, "Ga2": {"Vzz_1e21_V_per_m2": -4.06, "asymmetry": 0.68, "Vzz_axis": "at 39° to its shortest bond (to Ti)", "isotope": "69Ga", "quadrupole_coupling_size_MHz": 16.8, "highest_NQR_line_MHz": 9.02}}}, "structure": {"cell": {"a": 14.693, "b": 4.034, "c": 5.683, "beta": 104.25}, "sites": [["Ti", "2a", 0, 0, 0], ["Ti", "4i", 0.2045, 0, 0.6084], ["Ti", "4i", 0.3875, 0, 0.1905], ["Ti", "4i", 0.4139, 0, 0.7014], ["Ga", "2c", 0, 0, 0.5], ["Ga", "4i", 0.1917, 0, 0.1167]], "relaxed_in": "r²SCAN", "starting_structure": "a calculated one from the Alexandria database"}, "ground_state": {"method": "r²SCAN", "program": "dft", "energy_above_hull_meV_per_atom": 57, "magnetic_order": "antiferromagnetic", "kind_of_order_is_decided_in_this_method": false}, "notes_on_the_results": {"notes": ["By Löwdin's projections, Ga1's p orbital along the axis of Vzz holds 0.94 electrons, and the two across it 0.98 each on average; Ga2's p orbital along the axis of Vzz holds 1.00 electrons, and the two across it 0.89 each on average. These counts move charge from anions to cations, so they compare only between sites with like neighbours, and to about 0.03 electron. In our tests an imbalance of under 0.2 electron followed the gradient poorly.", "At Ti1, Ti2, Ti3 and Ti4, a coarser mesh of k-points may change the gradient by up to a quarter, or by 0.04 × 10²¹ V/m² where it is small.", "Where the asymmetry is near 1, Vzz's sign and axis say little.", "The remaining notes are on the crystal's structure and ground state.", "The magnetic order is undecided, since the lowest states are too close to rank with confidence."]}, "run_times": {"this_property": ["r²SCAN single point with electric field gradients, 2 runs (20 atoms, spin-polarised): 84 s (288 k-points) and 2.5 min (735 k-points) on 16 vCPUs (AMD EPYC).", "r²SCAN single point (20 atoms, 288 k-points, spin-polarised): 77 s on 16 vCPUs (AMD EPYC).", "Together these used 82 vCPU-minutes."]}}